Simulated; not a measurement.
{"formula": "C32H30Ag2N4O8", "space_group": "P-1", "property": "effective masses", "method": {"name": "r²SCAN+rVV10 without spin–orbit coupling or phonons, as the bare bands' conductivity masses, averaged over each edge's carriers at 300 K", "program": "The DFT code and BoltzTraP2 26.3.1"}, "notes": ["A carrier's mass is the harmonic mean over directions.", "The distance to the next band is the least at one k-point, among the states within 0.1 eV of the edge.", "Values are capped at 50 mₑ. A heavier mass is only rough, and the interpolation's noise can make it far too light.", "Coordinates of k are in the reciprocal axes of the conventional cell.", "The remaining notes are on the crystal's structure and ground state.", "r²SCAN+rVV10 puts Cu's and Ag's filled d levels too high, so such a compound's gap is typically 0.6 to 1.1 eV too narrow, and can close."], "caution": "Some of these results are doubtful; see the notes after them.", "structure": {"cell": {"a": 6.877, "b": 9.302, "c": 11.355, "alpha": 89.28, "beta": 95.56, "gamma": 107.85}, "sites": [["Ag", "2i", 0.2567, 0.4823, 0.458], ["C", "2i", 0.1363, 0.3515, 0.0803], ["C", "2i", 0.1428, 0.3523, 0.2026], ["C", "2i", 0.1439, 0.3557, 0.8208], ["C", "2i", 0.1493, 0.3623, 0.6995], ["C", "2i", 0.2439, 0.9677, 0.3063], ["C", "2i", 0.2346, 0.4856, 0.891], ["C", "2i", 0.2373, 0.4819, 0.0213], ["C", "2i", 0.2854, 0.9926, 0.0903], ["C", "2i", 0.324, 0.6168, 0.7101], ["C", "2i", 0.3255, 0.6186, 0.8319], ["C", "2i", 0.3438, 0.601, 0.2139], ["C", "2i", 0.3429, 0.6086, 0.0923], ["C", "2i", 0.3073, 0.0055, 0.8735], ["C", "2i", 0.3725, 0.983, 0.2036], ["C", "2i", 0.3955, 0.9995, 0.9907], ["C", "2i", 0.4205, 0.0152, 0.779], ["O", "2i", 0.0086, 0.1696, 0.4524], ["O", "2i", 0.0757, 0.995, 0.2859], ["O", "2i", 0.3097, 0.9261, 0.4041], ["O", "2i", 0.4352, 0.2446, 0.5295], ["N", "2i", 0.2379, 0.4906, 0.6443], ["N", "2i", 0.245, 0.4753, 0.2691], ["H", "2i", 0.0116, 0.0892, 0.3977], ["H", "2i", 0.1081, 0.8729, 0.5007], ["H", "2i", 0.048, 0.2485, 0.0327], ["H", "2i", 0.0648, 0.2524, 0.2496], ["H", "2i", 0.071, 0.247, 0.8577], ["H", "2i", 0.0835, 0.2617, 0.6447], ["H", "2i", 0.1279, 0.9946, 0.078], ["H", "2i", 0.1482, 1.0026, 0.8568], ["H", "2i", 0.2888, 0.1965, 0.5082], ["H", "2i", 0.3953, 0.7179, 0.6622], ["H", "2i", 0.3981, 0.7249, 0.8787], ["H", "2i", 0.4284, 0.714, 0.0551], ["H", "2i", 0.428, 0.6968, 0.271], ["H", "2i", 0.3513, 0.0208, 0.6898], ["H", "2i", 0.5004, 0.8351, 0.4567]], "relaxed_in": "r²SCAN+rVV10", "starting_structure": "a measured one from the Crystallography Open Database"}, "values": {"electron_mass_mₑ": 1.8, "electron_masses_by_direction_mₑ": {"at 2° from c": 0.76, "at 10° from a": 4.5, "at 9° from the normal to the ac plane": 12}, "electron_density_of_states_mass_mₑ": 2.7, "effective_density_of_conduction_states_at_300_K_per_cm3": 1.1e+20, "conduction_bottom_at": "zone-boundary point k = (0, 0.5, 0)", "distance_to_the_next_conduction_band_eV": 0.22, "hole_mass_mₑ": 7.7, "hole_masses_by_direction_mₑ": {"along a": 2.9, "normal to the ab plane": 27, "normal to the ac plane": "over 50"}, "hole_density_of_states_mass_mₑ": 7.0, "effective_density_of_valence_states_at_300_K_per_cm3": 4.6e+20, "valence_top_at": "zone-boundary point k = (0, 0, 0.5)", "distance_to_the_next_valence_band_eV": 0.22}, "ground_state": {"method": "r²SCAN+rVV10", "program": "dft", "energy_above_hull_meV_per_atom": 186, "magnetic_order": "none"}, "notes_on_the_results": {"notes": ["Holes, whose edge lies at the zone-boundary point k = (0, 0, 0.5): 2.89 mₑ along a, 27.4 normal to the ab plane and 220 normal to the ac plane, with a harmonic mean of 7.75. Their density-of-states mass, with all bands and valleys, is 6.97 mₑ. At the edge's own wavevector, the next band lies 0.40 eV lower. Among the states within 0.1 eV of the edge, that vertical distance falls to about 0.22 eV.", "The gap of these bands, 1.63 eV, is well under HSE06's with spin–orbit coupling, 2.73, so their edges may be other states than the real ones, or have other shapes.", "The remaining notes are on the crystal's structure and ground state.", "Its volume ends 7% smaller than in the measured structure from which it began. The calculation leaves out thermal and zero-point expansion."], "on_the_method": {"known_error": "We have no test on bands as narrow as its holes', whose masses depend strongly on the functional, and whose real carriers often hop as small polarons."}}, "run_times": {"this_property": ["r²SCAN+rVV10 single point with band energies, 5 runs (76 atoms, 18 k-points): from 26 s (bands at 46 k-points) to 82 s (bands at 301 k-points) on 16 vCPUs (AMD EPYC), summing to 4.8 min.", "BoltzTraP2, band interpolation and Boltzmann transport (76 atoms, 4 bands, 578 irreducible k-points): 4 s on 4 vCPUs (AMD EPYC).", "Together these used 76 vCPU-minutes."]}}